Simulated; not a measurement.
{"formula": "La6Ir3As", "space_group": "P2_1/m", "property": "orbital make-up of the electronic states", "method": {"name": "r²SCAN, with Löwdin's projections of the states", "program": "our DFT code", "known_error": "In our tests on 61 crystals, our DFT code and VASP agreed within 0.05 eV on a centre and 1 point on a share nine times in ten, but another choice of orbitals often changes a share by 10 to 60% of itself, and typically moves a centre by 0.1 eV, or by 0.3 for an early metal's d and 0.7 for a metal's p."}, "notes": ["Our DFT code projects the states on free atoms' orbitals, made orthogonal by Löwdin's method, and our own script averages over energy, so counts and shares are approximate.", "A shell's centre is the mean energy of the middle 80% of its filled states, over all its element's atoms, and its marks are the means around their 10% and 90% points. Its count includes its share of the bonds, so a formally empty shell has one too.", "Energies are from the Fermi level, and states are counted down to −12 eV, or −17 for La 5d, As 4s and As 4p. A shell may have gaps between its marks, so its centre is a mean and needn't be a level. Weight in a distant band can pull a mark far out, and the centre too.", "Densities of states are of both spins, and are converged to about 5%, except beside narrow peaks and in dips. Those at the Fermi level are averaged over about 0.1 eV, so beside a steep edge they take in its tail.", "The rest of the states lies in shells that aren't named, such as most elements' outer s, or in no orbital, as between the atoms. Most metals' empty p shells aren't projected on, so their neighbours' counts and shares take in part of that weight.", "The d shell of La is wide enough to take in part of the neighbours' states, so its weight in the filled states and at the Fermi level can be too high.", "The f shell of La is empty in the free atom, so its count is mixed in from other states, and its weight in the filled states and at the Fermi level depends much on the projection.", "These states are calculated without spin–orbit coupling, which would split Ir 5d."], "structure": {"cell": {"a": 11.993, "b": 4.262, "c": 12.157, "beta": 108.14}, "sites": [["La", "2e", 0.0408, 0.25, 0.3972], ["La", "2e", 0.1036, 0.25, 0.9416], ["La", "2e", 0.3749, 0.25, 0.544], ["La", "2e", 0.5794, 0.25, 0.9069], ["La", "2e", 0.7156, 0.25, 0.2368], ["La", "2e", 0.7762, 0.25, 0.7367], ["Ir", "2e", 0.0527, 0.25, 0.1671], ["Ir", "2e", 0.3442, 0.25, 0.9172], ["Ir", "2e", 0.8072, 0.25, 0.5016], ["As", "2e", 0.4461, 0.25, 0.3113]], "relaxed_in": "r²SCAN", "starting_structure": "a calculated one from the Alexandria database"}, "values": {"filled_shells": {"La 5d": {"electrons_per_atom": 2.1, "centre_eV": -2.36, "lower_mark_eV": -3.7, "upper_mark_eV": -0.3}, "La 4f": {"electrons_per_atom": 0.2, "centre_eV": -2.25, "lower_mark_eV": -3.3, "upper_mark_eV": -0.4}, "Ir 5d": {"electrons_per_atom": 8.0, "centre_eV": -2.71, "lower_mark_eV": -3.4, "upper_mark_eV": -2.1}, "As 4s": {"electrons_per_atom": 1.6, "centre_eV": -10.42, "lower_mark_eV": -10.5, "upper_mark_eV": -10.0}, "As 4p": {"electrons_per_atom": 3.8, "centre_eV": -2.43, "lower_mark_eV": -3.4, "upper_mark_eV": -1.5}}, "states_at_the_fermi_level_per_eV_per_atom": 0.56, "mean_states_per_eV_per_atom_in_ranges_from_the_fermi_level": {"−1.5 to 0 eV": 0.41, "−0.3 to 0 eV": 0.56, "0 to 0.3 eV": 0.67, "0 to 1.5 eV": 1.1}, "shares_at_the_fermi_level_percent": {"La 5d": 65, "La 4f": 6, "Ir 5d": 5, "As 4p": 3, "the rest": 20}, "states_at_the_fermi_level_per_eV_per_atom_of_its_element": {"La 5d": 0.61, "La 4f": 0.058, "Ir 5d": 0.1, "As 4s": 0.01, "As 4p": 0.16}}, "ground_state": {"method": "r²SCAN", "program": "our DFT code", "energy_above_hull_meV_per_atom": 26, "magnetic_order": "none"}, "notes_on_the_results": {"notes": ["Within 1.5 eV of the Fermi level the density of states, per eV and atom and averaged over about 0.1 eV, is highest (1.51) at the upper end of that range. Within 1.5 eV of the Fermi level it is lowest (0.041) at −1.35 eV."]}, "run_times": {"this_property": ["Our DFT code, r²SCAN single point with density of states (20 atoms, 72 k-points, 576-point k-mesh for the density of states): 4.5 min on 16 vCPUs (Intel Xeon)."]}}